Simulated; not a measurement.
{"film": "amorphous In–Ga–Zn oxide (In:Ga:Zn = 2:3:1)", "defect": "one added O", "series": "Added O atoms in amorphous In–Ga–Zn oxide (In:Ga:Zn = 2:3:1), from site to site", "method": "Plane-wave PAW DFT in our DFT code, at the one k-point (¼, ¼, ¼) and at the film's own fixed lattice. r²SCAN found the structures, with the middle of a smooth cutoff at 330 eV in the searches and then at 540 eV. HSE06, DD-PBE0 and HISS are single points at those structures, at 510 eV. DD-PBE0 has 1/ε∞ = 0.282 of exact exchange, by the film's calculated ε∞, and HISS is a double range-separated hybrid. An even number of electrons was relaxed without spin, and then tested for a lower magnetic state in r²SCAN, but in the hybrids only at a peroxide's saddles with a narrow gap. \"HSE06, relaxed\" is no single point, but has each structure converged again in HSE06. At each charge DFT relaxed starting structures about the site. Where a first round of those gave a form of the wanted sort, with an even number of electrons, a learned potential proposed more. The lowest form of that sort was taken, which needn't be the lowest in the cell. Where hops were searched, it then settled, step by step, into any lower minimum that it reaches with its charge kept, either over less than 0.2 eV or, if that minimum is no hop away, by a way no higher than its lowest hop. The film wasn't annealed about it. At −2 the added O is an oxide ion like the rest, and is taken to be the one that is left over when all O are matched to the perfect film's sites by the least movement. At 0 two O are bonded, as a peroxide. The first starts lay within about 3.5 Å of the chosen O, and were followed wherever they relaxed to. The charge −1, which has one hole within 4.2 Å of the added O, was searched from their forms. A single hole counts as trapped if two atoms have at least 0.45 of its spin in r²SCAN, by Hirshfeld's moments. r²SCAN tends to spread a hole, and to distort the film too little about it. It may find none where a hybrid would, and the hybrids' single points may bind one too weakly. That, or a missed form, would make the correlation energy U too low. So a hole was also relaxed in HSE06 directly, with the metals pushed back from one O near the defect, and the spin set there. It began from r²SCAN's lowest minimum, or from the form with no hole, and r²SCAN's starts may include its result. In \"HSE06, relaxed\", levels and comparisons between sites take the lower of the two forms, unless that hole went over 4.2 Å away. Where it's over 0.1 eV the lower, those comparisons leave out the other methods' values that involve this charge, as a film's means always do. They leave out those values in every method where HSE06's hole didn't stay at the defect, and r²SCAN's lies over 0.2 eV above one that spread or went elsewhere. A formation energy has the Fermi level at the same method's conduction edge, counts O from ½O₂ at rest, and has Kumagai and Oba's correction for a charge's images. A level (q/q′) is the Fermi level at which those charges' lowest forms tie. Unless they say otherwise, levels are counted from the same method's conduction edge in the perfect cell, with its atoms at rest, so a positive one is in the band. The valence edge is that cell's highest filled level, and a level under it means that the holes would rather be in the band. Two charges' forms may lie at different places, and what is calculated from both then includes the energy of that move. The edges are from a 2×2×2 mesh through Γ. Electrons that spread over more than a quarter of the atoms are the band's, and give no value. Atoms' charges and spins, lengths and harmonic wavenumbers are r²SCAN's, the last with all but the defect's own atoms held. A free energy adds the ideal gases, those atoms' modes and an O₂'s spin states, less the chosen O's three modes for each O of the film that those atoms include or replace, and no other change in the film's vibrations or edges. To see whether the glass itself had relaxed, each of r²SCAN's forms was undone and relaxed, which can miss a gain. A form one hop away wasn't, and may include one. It's the end of a hop that was recorded, and others may end lower. In, Ga and Zn count as bonded to O, F or N within 2.65, 2.35 and 2.5 Å, and to Cl within 0.35 more. Two anions are bonded within 2.1 Å, or 2.3 with Cl. A metal's count of O leaves out an added O₂. Its bond to O is broken or made if it passes that length by 0.15 Å on both sides. Coordinates are in Å from the middle of the defect's anions, or from the O that has most of a lone hole, as are a form's distances to the chosen site and to other forms. The film's change leaves out any atom that is added or taken out, with its bonds.", "film's_making": "The film is modelled by 8 cubic, periodic and stoichiometric cells of 174 atoms, with no surface and no hydrogen of their own. A learned potential cooled each from a melt, at 10 K/ps from 1,900 to 700 K, at no pressure. r²SCAN relaxed the cells to zero pressure, though a cube keeps a shear stress of about 1 GPa, and aged them: it put a vacancy (neutral, and +2) or a proton at each O, or a hydride beside each metal atom, relaxed, undid that and relaxed again, and kept any form that was over 0.04 eV lower with no O–O or metal–metal bond. A wider search can still find lower ones. A sputtered or ALD film isn't made so, and its structure may differ.", "known_errors": "At 30 sites of ten such defects in three compositions, r²SCAN's search was repeated with up to twice the starts and other random shakes. Of their 55 forms, 51 kept their energy within 0.05 eV. The other four differed by 0.3 to 0.5 eV (20 to 35% of r²SCAN's mean gap), two each way, so a search can miss a lower form. In cells four times as large, relaxed again in r²SCAN at the lower cutoff and with no new search, 55 formation energies moved by 0.13 eV, and 39 levels by 0.12 (root mean squares; both about 9% of that gap). Those of charged added O, of two holes and of two trapped electrons moved by up to 0.5. At the same structures, 16 r²SCAN levels differed in VASP by 0.04 eV, and 47 formation energies by 0.08 (root mean squares; 3 and 6% of that gap). From each method's conduction edge, 27 two-electron levels of added O, and of N, F or Cl in an O's place, lay on average 0.60 eV higher in r²SCAN than in the RPA with G₀W₀'s edge, and 0.42 higher in HSE06 (20 and 14% of G₀W₀'s gap). DD-PBE0's and HISS's differed from the RPA's by 2 and 4% of it (root mean squares).", "lab_check": "No energy or level of this defect in an amorphous film was compared with a measurement, so those and their trends with composition are unchecked. We found no sound measured energy of a peroxide of In, Ga or Zn. In crystals, the enthalpies of making Li₂O₂, SrO₂ and BaO₂ from their metals' oxides and O₂ were compared with measured ones, at 298 K and with r²SCAN's harmonic modes. HSE06's were too high by 0.29 eV for each added O (a root mean square; 49% of their size), which misses our bar of 0.2 eV, DD-PBE0's by 49%, HISS's by 41% and r²SCAN's by 27%. HSE06's changes between metals were off by 17% of the measured changes, within our bar of 50%. HSE06's gap of amorphous InGaZnO₄ is 21% under measured ones, and DD-PBE0's and HISS's are 8 to 9% over.", "cell": {"atoms": "In24 Ga36 Zn12 O102", "side_Å": 12.92, "film's_density_g/cm³": 5.81}, "site": "cell 8, site 117, an O that was chosen at random, apart from its cell's others", "cell's_gap_eV": {"r²SCAN": 1.4, "HSE06": 2.5, "DD-PBE0": 3.52, "HISS": 3.47, "HSE06, relaxed": 2.58}, "calculated_static_permittivity_in_the_correction": 12.9, "charges": [{"charge": "0", "starting_structures": "51", "it_is": "a peroxide ion", "bonds": ["O–O at 1.461 Å"], "its_anions": [{"atom": "O", "its_metals_(and_how_many_O_each_has)": "In at 2.11 Å (7 O), In at 2.17 Å (6 O)", "Bader_charge_e": -0.68}, {"atom": "O", "its_metals_(and_how_many_O_each_has)": "In at 2.12 Å (6 O), In at 2.12 Å (6 O)", "Bader_charge_e": -0.7}], "from_the_chosen_site_Å": 4.08, "film's_change": {"furthest_move": "O by 0.83 Å", "move_over_0.5_Å": "1 O", "bonds_broken": "1 Ga–O", "bonds_made": "1 Zn–O"}, "atoms_within_3.5_Å_xyz": "O -0.55 0.14 0.46; O 0.55 -0.14 -0.46; In 2.19 0.57 0.68; In -0.21 -1.15 -2.16; O -0.90 -2.28 -0.33; In -0.72 2.26 0.84; In -2.59 -0.35 0.16; O 0.88 1.49 1.98; Ga 0.50 -2.47 0.81; O 1.45 -1.36 1.90; O -1.94 0.10 -2.11; O -0.44 2.68 -1.28; O -2.79 1.87 0.18; O 2.30 2.47 -0.48", "its_own_atoms'_wavenumbers_cm⁻¹": [922, 627, 523, 337, 211, 179], "formation_energy_eV": {"r²SCAN": 1.04, "HSE06": 1.3, "DD-PBE0": 1.3, "HISS": 1.3, "HSE06, relaxed": 1.31}, "to_add_for_a_free_energy_eV": {"against": "0.2 bar of O₂"}}, {"charge": "−1", "starting_structures": "19, of which 18 trapped their charge on other atoms", "its_anions": [{"atom": "O", "its_metals_(and_how_many_O_each_has)": "Ga at 1.88 Å (5 O), In at 2.17 Å (5 O), In at 2.35 Å (6 O)", "Bader_charge_e": -0.92, "spin": 0.6}], "atoms_with_at_least_0.1_of_the_hole's_spin": [{"atom": "O", "its_metals_(and_how_many_O_each_has)": "Ga at 1.88 Å (5 O), In at 2.17 Å (5 O), In at 2.35 Å (6 O)", "Bader_charge_e": -0.92, "spin": 0.6, "is_the_defect's_own_atom": true}, {"atom": "O", "its_metals_(and_how_many_O_each_has)": "Ga at 1.86 Å (4 O), Ga at 2.05 Å (5 O), In at 2.10 Å (6 O)", "Bader_charge_e": -1.15, "spin": 0.28, "from_the_first_Å": 2.22, "is_the_defect's_own_atom": false}], "from_the_chosen_site_Å": 6.52, "film's_change": {"furthest_move": "Zn by 0.72 Å", "move_over_0.5_Å": "1 Zn and 2 O", "bonds_broken": "2 Zn–O", "bonds_made": "3 Zn–O"}, "atoms_within_3.5_Å_xyz": "O 0.00 0.00 0.00; Ga 0.14 -0.69 1.74; In -1.77 1.26 0.02; O 1.78 1.25 0.40; In 0.91 1.57 -1.49; O -1.18 1.18 -2.03; O 1.86 -1.52 1.21; O -1.63 0.54 2.09; O -2.48 -1.57 -0.07; O 1.30 -0.02 -2.75; Zn 2.10 -1.58 -1.69; O -0.73 -2.29 2.08; In -0.73 -0.74 -3.06; O 0.38 -2.50 -2.02; O 0.75 0.35 3.16; Ga 3.18 -0.15 0.90", "formation_energy_eV": {"r²SCAN": 0.09, "HSE06": 0.31, "DD-PBE0": -0.12, "HISS": -0.09, "HSE06, relaxed": 0.27}, "of_which_the_images'_correction_in_r²SCAN_eV": 0.08, "the_hole_as_it_relaxed_in_HSE06_directly,_with_that_method's_lengths_and_spins": {"its_anions": [{"atom": "O", "its_metals_(and_how_many_O_each_has)": "Ga at 1.88 Å (5 O), In at 2.19 Å (5 O), In at 2.43 Å (6 O)", "spin": 0.7}], "atoms_with_at_least_0.1_of_the_hole's_spin": [{"atom": "O", "its_metals_(and_how_many_O_each_has)": "Ga at 1.88 Å (5 O), In at 2.19 Å (5 O), In at 2.43 Å (6 O)", "spin": 0.7, "is_the_defect's_own_atom": true}, {"atom": "O", "its_metals_(and_how_many_O_each_has)": "Ga at 1.85 Å (4 O), Ga at 2.07 Å (5 O), In at 2.09 Å (6 O)", "spin": 0.23, "from_the_first_Å": 2.2, "is_the_defect's_own_atom": false}], "from_the_chosen_site_Å": 6.55, "from_the_other_charges'_forms_Å": {"0": 8.0, "−2": 0.3}, "film's_change": {"furthest_move": "Zn by 0.74 Å", "move_over_0.5_Å": "1 Zn and 1 O", "bonds_broken": "2 Zn–O", "bonds_made": "3 Zn–O"}, "formation_energy_eV": {"HSE06, relaxed": 0.27}}}, {"charge": "−2", "starting_structures": "39", "it_is": "an oxide ion", "its_anions": [{"atom": "O", "its_metals_(and_how_many_O_each_has)": "Ga at 1.91 Å (5 O), In at 2.08 Å (5 O), In at 2.23 Å (6 O), In at 2.45 Å (6 O)", "Bader_charge_e": -1.27}], "from_the_chosen_site_Å": 6.38, "film's_change": {"furthest_move": "O by 1.09 Å", "move_over_0.5_Å": "5 O, 1 Ga and 1 In", "bonds_broken": "1 In–O, 1 Ga–O and 1 Zn–O", "bonds_made": "1 In–O, 2 Ga–O and 2 Zn–O"}, "atoms_within_3.5_Å_xyz": "O 0.00 0.00 0.00; Ga 0.31 -0.61 1.79; In -1.68 1.21 0.19; In 1.14 1.54 -1.14; In -0.48 -0.99 -2.18; O -1.25 1.01 -2.06; O 2.22 1.30 0.60; O -1.43 0.56 2.27; O -2.34 -1.53 0.07; O 1.56 -0.09 -2.33; O 2.05 -1.49 1.32; O 0.74 -2.63 -1.65; O -0.51 -2.27 2.20; Zn 2.48 -1.70 -1.32; O 0.94 0.30 3.32", "its_own_atoms'_wavenumbers_cm⁻¹": [548, 505, 345], "formation_energy_eV": {"r²SCAN": -1.36, "HSE06": -1.32, "DD-PBE0": -2.16, "HISS": -2.07, "HSE06, relaxed": -1.39}, "of_which_the_images'_correction_in_r²SCAN_eV": 0.33, "to_add_for_a_free_energy_eV": {"against": "0.2 bar of O₂"}}], "between_the_charges'_forms_in_r²SCAN_Å": {"0 and −1": 8.0, "0 and −2": 8.1, "−1 and −2": 0.3}, "levels_from_the_conduction_edge_eV": {"(0/−2)": {"r²SCAN": -1.2, "HSE06": -1.31, "DD-PBE0": -1.73, "HISS": -1.68, "HSE06, relaxed": -1.35}, "(0/−1)": {"r²SCAN": -0.95, "HSE06": -0.99, "DD-PBE0": -1.42, "HISS": -1.39, "HSE06, relaxed": -1.04}, "(−1/−2)": {"r²SCAN": -1.45, "HSE06": -1.63, "DD-PBE0": -2.04, "HISS": -1.98, "HSE06, relaxed": -1.66}}, "those_levels_over_the_valence_edge_eV": {"(0/−2)": {"r²SCAN": 0.2, "HSE06": 1.19, "DD-PBE0": 1.79, "HISS": 1.79, "HSE06, relaxed": 1.24}, "(0/−1)": {"r²SCAN": 0.45, "HSE06": 1.51, "DD-PBE0": 2.09, "HISS": 2.09, "HSE06, relaxed": 1.54}, "(−1/−2)": {"r²SCAN": -0.05, "HSE06": 0.87, "DD-PBE0": 1.48, "HISS": 1.49, "HSE06, relaxed": 0.93}}, "correlation_energy_U,_the_second_electron's_level_less_the_first's_eV": {"r²SCAN": -0.5, "HSE06": -0.64, "DD-PBE0": -0.62, "HISS": -0.59, "HSE06, relaxed": -0.62}, "stablest_of_these_charges_at_the_conduction_edge,_before_any_hop": {"r²SCAN": "−2", "HSE06": "−2", "DD-PBE0": "−2", "HISS": "−2", "HSE06, relaxed": "−2"}, "those_methods_agree_on_it": true, "notes": ["At charge −2, this is the form into which it settled while its hops were searched, 0.11 eV under the first search's lowest in r²SCAN.", "At charge −2, the film doesn't go back once the defect is undone, but in r²SCAN stays 0.20 eV over where it began.", "At charge −1, r²SCAN's search also reached a form that is 0.42 eV lower, but isn't counted, as it traps its charge on other atoms.", "In r²SCAN the level (−1/−2) is under the valence edge, so that charge's holes would rather be in the band."], "note_on_the_runs": "A run of rough relaxations has up to four, with the time of all and the steps of the longest.", "run_times": ["rough r²SCAN relaxations of a search, in our DFT code, 50 runs (174 to 175 atoms): 93 to 2,127 s each on 4 vCPUs (AMD EPYC, AMD EPYC 9755, Intel Xeon).", "relaxations with a learned potential, and not DFT, 2 runs (175 atoms): 7 s each on one shared H100.", "r²SCAN relaxation and single point, in our DFT code, 8 runs (174 to 175 atoms): 231 to 622 s each on 8 vCPUs (AMD EPYC, AMD EPYC 9755, Intel Xeon).", "single points in HSE06, DD-PBE0, HISS, with the search for lower states, in our DFT code, 5 runs (174 to 175 atoms): 40 to 95 s each on one H100.", "HSE06 relaxation and single point, in our DFT code, 7 runs (174 to 175 atoms): 23 to 61 s each on one H100.", "r²SCAN force constants by finite differences, in our DFT code, 4 runs (174 to 175 atoms): 314 to 464 s each on 8 vCPUs (AMD EPYC, AMD EPYC 9755, Intel Xeon).", "the molecule O₂ in each method, in our DFT code (2 atoms): 42 s on one H200.", "single points in r²SCAN, HSE06, DD-PBE0, HISS, with the search for lower states, in our DFT code (174 atoms): 132 s on one H100.", "single points in HSE06, with the search for lower states, in our DFT code (174 atoms): 39 s on one H100."]}